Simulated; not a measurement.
{"formula": "Ce6CoBr10", "space_group": "P-1", "property": "Bader charges", "method": {"name": "r²SCAN+rVV10, with Bader's analysis of the density", "program": "our DFT code", "known_error": "In our tests on over 100 crystals, our DFT code's and VASP's mean charges of an element differed by 0.01 e in the median, and by about 0.3 e at most, in perchlorates, where our DFT code's match a calculation with all the electrons."}, "notes": ["Sites are numbered by element in the order of the structure's list, and are given only where an element's atoms differ by 0.05 e or more.", "A Bader charge is not an oxidation state: in a salt it's usually smaller, and in an alloy it also counts how the atoms share the space.", "Our own script averages the atoms' charges, and gives any maximum of the density on a bond between two like atoms of a non-metal or metalloid to those atoms.", "The remaining notes are on the crystal's structure and ground state.", "r²SCAN leaves the 4f electron of trivalent Ce at the Fermi level, which can make an insulator a metal. A partly filled 4f shell has several states in r²SCAN, and a calculation can end in one that is up to 0.1 eV per atom above the lowest.", "Beside the open 4f shell of trivalent Ce, Eu or Yb, the gap in r²SCAN+rVV10 usually opens at the 4f levels, and was 4 to 8 times too narrow in our tests on five oxides.", "r²SCAN+rVV10 can choose the wrong magnetic order, or give one to a crystal that really has none."], "caution": "The crystal's structure or ground state is in some doubt; see the notes after the results.", "values": {"mean_charges_e": {"Ce": 1.56, "Co": -2.08, "Br": -0.73}, "charges_of_unlike_sites_e": {"Ce1": 1.64, "Ce2": 1.41, "Ce3": 1.63}, "mean_basin_volumes_Å3": {"Ce": 23.3, "Co": 28.6, "Br": 39.1}}, "structure": {"cell": {"a": 7.644, "b": 9.095, "c": 9.572, "alpha": 111.99, "beta": 107.72, "gamma": 97.26}, "sites": [["Ce", "2i", 0.0149, 0.8823, 0.679], ["Ce", "2i", 0.117, 0.77, 0.0398], ["Ce", "2i", 0.3865, 0.2116, 0.1578], ["Co", "1a", 0, 0, 0], ["Br", "2i", 0.1006, 0.8324, 0.3689], ["Br", "2i", 0.1785, 0.6147, 0.7222], ["Br", "2i", 0.2635, 0.4711, 0.0722], ["Br", "2i", 0.3932, 0.2897, 0.486], ["Br", "2i", 0.4464, 0.0772, 0.8264]], "relaxed_in": "r²SCAN+rVV10", "starting_structure": "a guess, made by putting other elements into another crystal's structure, and relaxing or resizing it with learned potentials"}, "ground_state": {"method": "r²SCAN+rVV10", "program": "our DFT code", "energy_above_hull_meV_per_atom": 14, "magnetic_order": "ferrimagnetic", "kind_of_order_is_decided_in_this_method": false}, "notes_on_the_results": {"notes": ["The remaining notes are on the crystal's structure and ground state.", "One compound that might be among its lowest competing phases, Ce₇CoBr₁₂ (from Alexandria, space group R-3, with 20 atoms in its primitive cell), went uncalculated, so the energy above the hull may be too low.", "The magnetic order is undecided, since the lowest states are too close to rank with confidence."]}, "run_times": {"this_property": ["Our DFT code, r²SCAN+rVV10 single point with Bader charges (17 atoms, 80 k-points, spin-polarised): 17 min on 16 vCPUs (Intel Xeon)."]}}